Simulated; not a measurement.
{"formula": "Mg2Au6Al", "space_group": "P4_2/mnm", "property": "relaxed structure and formation energy", "method": {"name": "r²SCAN", "program": "dft", "known_error": "On alloys and other crystals with few anions or none in our tests, it missed measured formation enthalpies by 0.05 eV per atom and volumes by 1.5% on average. Its competing phases and elements may have used any of our builds. Put on one zero, their energies agreed within 0.13 meV per atom in nine of ten, but about one magnetic run in fifty ended in another state."}, "notes": ["A learned potential took the relaxation's first steps, and DFT finished it. No distortion of lower symmetry was looked for, except any that an order of spins or orbitals brings, so the crystal may be unstable against one.", "The values with spin–orbit coupling rest on a further run, with no atom moved. All the others leave it out.", "The hull is built from a list of measured and predicted phases of these elements, in the same method. Most of those were relaxed by a learned potential and then loosely by DFT, which in a few left the potential's cell as it was.", "In our tests the cohesive energies of 22 transition metals missed by 0.4 eV per atom on average, and a compound carries its elements' errors in proportion.", "The states at the Fermi level are averaged over about 0.1 eV.", "A label such as Au1 counts that element's sites, in the structure's order.", "The formation energy is relative to hcp Mg, fcc Au and fcc Al.", "Our list of phases has no other structure of this formula, so none was compared."], "values": {"formation_energy_eV_per_atom": -0.443, "energy_above_hull_meV_per_atom": 0, "cohesive_energy_eV_per_atom": 3.5, "band_gap_eV": 0.0, "states_at_fermi_level_per_eV_per_atom": 0.2, "unenhanced_sommerfeld_coefficient_mJ_per_K2_per_mol_of_atoms": 0.48, "density_g_per_cm3": 13.67, "volume_Å3_per_atom": 16.98, "magnetic_order": "none", "formation_energy_with_spin_orbit_eV_per_atom": -0.451, "band_gap_with_spin_orbit_eV": 0.0, "states_at_fermi_level_with_spin_orbit_per_eV_per_atom": 0.2, "dimensions_of_bonding": 3, "is_polar": false, "nearest_neighbours_Å": {"Au–Al": 2.63, "Mg–Au": 2.75}, "neighbours": {"Mg": "10 Au at 2.75 to 2.98 Å", "Au1": "2 Al at 2.63 Å, 4 Mg (2 at 2.82 and 2 at 2.98 Å) and 7 Au (2 at 2.92, 1 at 2.97 and 4 at 3.03 Å)", "Au2": "1 Al at 2.73 Å, 3 Mg (1 at 2.75 and 2 at 2.81 Å) and 8 Au (1 at 2.92, 1 at 2.99 and 6 at 3.03 Å) [cuboctahedron]", "Al": "8 Au (4 at 2.63 and 4 at 2.73 Å) [cube]"}, "shortest_distances_of_other_pairs_Å": {"Mg–Al": 3.24}, "lowest_mixture_of_other_formulas": [{"formula": "MgAu3", "space_group": "Cmcm", "share_of_atoms": 0.606, "formation_energy_eV_per_atom": -0.408, "structure_is_from": "the Materials Project"}, {"formula": "MgAu2Al", "space_group": "P6_3/mmc", "share_of_atoms": 0.283, "formation_energy_eV_per_atom": -0.532, "structure_is_by_analogy": true}, {"formula": "Au7Al4", "space_group": "P2_1/m", "share_of_atoms": 0.111, "formation_energy_eV_per_atom": -0.349, "structure_is_from": "our own calculations"}], "energy_above_that_mixture_meV_per_atom": -6}, "structure": {"cell": {"a": 8.381, "c": 4.35}, "sites": [["Mg", "4f", 0.2976, 0.2976, 0], ["Au", "4g", 0.3746, 0.6254, 0], ["Au", "8i", 0.0296, 0.676, 0], ["Al", "2a", 0, 0, 0]], "relaxed_in": "r²SCAN", "before_relaxation": {"source": "a calculated one from the Alexandria database", "space_group": "P4_2/mnm", "cell": {"a": 8.441, "c": 4.42}, "sites": [["Mg", "4f", 0.2963, 0.2963, 0], ["Au", "4g", 0.3752, 0.6248, 0], ["Au", "8i", 0.0317, 0.6762, 0], ["Al", "2a", 0, 0, 0]]}}, "notes_on_the_results": {"notes": ["The relaxed crystal is itself among the listed phases, one from Alexandria.", "No lower state came from starting with parallel spins."]}, "run_times": {"relaxation_and_ground_state": ["The learned potential PET-MAD, first guess at the structure, which DFT may not use (18 atoms): 8 s on 4 vCPUs (AMD EPYC).", "r²SCAN single point, 4 runs (18 atoms): from 18 s (108 k-points, light settings) to 40 s (108 k-points, spin-polarised, light settings) on 4 vCPUs (Intel Xeon), summing to 2.0 min.", "r²SCAN single point (18 atoms, 300 k-points): 7 s on 16 vCPUs (AMD EPYC).", "r²SCAN relaxation, 2 runs (18 atoms): 9 s (160 k-points, 5 steps) and 17 s (300 k-points, 4 steps) on 16 vCPUs.", "r²SCAN single point with band energies (18 atoms, 160 k-points, bands at 84 k-points): 23 s on 16 vCPUs (Intel Xeon).", "r²SCAN single point with density of states (18 atoms, 64 k-points, 512-point k-mesh for the density of states): 13 s on 16 vCPUs (Intel Xeon).", "r²SCAN+SOC single point with density of states (18 atoms, 64 k-points, 512-point k-mesh for the density of states): 28 s on 16 vCPUs (AMD EPYC).", "Together these used 34 vCPU-minutes."]}}